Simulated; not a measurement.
{"formula": "LaEu2Rh", "space_group": "Cmcm", "property": "Mössbauer parameters", "of": {"nucleus": "151Eu"}, "method": {"name": "r²SCAN", "program": "dft", "known_error": "In our tests its isomer shifts missed 26 measured ones by 1.3 mm/s on average, of a range of 14."}, "notes": ["The parameters are for atoms at rest. Velocities are for the γ ray of 21.54 keV. The coupling is eQVzz, for the ground level's tabulated quadrupole moment Q of +903 mb (Stone, IAEA, INDC(NDS)-0833, 2021).", "The isomer shift is against EuF₃, from the density at the nucleus by a straight line that is fitted to the measured shifts of 26 sites. It spreads the shifts of Eu(II) about half as widely again as they are measured. For Eu(III) it has held only in oxides and a fluoride. Beside Cl and Br, r²SCAN left that ion partly divalent, and its shift 4 mm/s too low. We haven't compared this nucleus's calculated couplings with measured ones.", "Spin–orbit coupling is left out, which can move the gradients at and beside Eu. In our tests it moved some heavy elements' by next to nothing, and Bi's in Bi₂Se₃ by over half.", "The gradients are those of the magnetic state, whose order, uneven filling of the orbitals or slight distortion can give a site a gradient or an asymmetry that the structure's symmetry forbids.", "In a metal, Eu that is really trivalent or of intermediate valence can come out too nearly divalent, with a shift that is several mm/s too low.", "The remaining notes are on the crystal's structure and ground state.", "r²SCAN puts Eu's filled 4f levels too high, which narrows the gap of a compound of divalent Eu or closes it, and its volume can be 5% too small.", "r²SCAN can choose the wrong magnetic order in a metal."], "values": {"sites": {"Eu": {"isomer_shift_mm_per_s": -4.7, "quadrupole_coupling_mm_per_s": 7.54, "Vzz_1e21_V_per_m2": 6.0, "asymmetry": 0.24, "Vzz_axis": "at 89° to its shortest bond (to Rh)"}}}, "structure": {"cell": {"a": 3.995, "b": 13.148, "c": 9.926}, "sites": [["La", "4c", 0, 0.0859, 0.25], ["Eu", "8f", 0, 0.3513, 0.0733], ["Rh", "4c", 0, 0.7225, 0.25]], "relaxed_in": "r²SCAN", "starting_structure": "a guess, made by putting other elements into another crystal's structure, and relaxing or resizing it with learned potentials"}, "ground_state": {"method": "r²SCAN", "program": "dft", "energy_above_hull_meV_per_atom": 0, "magnetic_order": "antiferromagnetic"}, "notes_on_the_results": {"notes": ["No hyperfine field is given, since in our tests at Eu and Gd its contact part was 3 to 8 times the whole measured field."]}, "run_times": {"this_property": ["r²SCAN single point with electric field gradients, 2 runs (16 atoms, spin-polarised): 53 s (360 k-points) and 76 s (168 k-points) on 16 vCPUs."]}}